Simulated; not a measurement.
{"material": "amorphous As₄₃Se₅₇", "family": "selector and phase-change alloys", "design": {"base": "As", "second": "Se", "second_percent": 57, "third": null, "third_percent": 0, "fourth": null, "fourth_percent": 0}, "nominal_atomic_percent": {"As": 43.0, "Se": 57.0}, "method": "One cell of this glass, which learned potentials quenched from the melt and DFT then relaxed. One cell's values scatter about the glass's. The melts were cooled under a load, which was chosen to bring six trial glasses near their measured densities. So fast a quench leaves more disorder than a real glass has, and the composition may really crystallise or unmix. The cells were relaxed in r²SCAN+rVV10 at one k-point, without spin, first by VASP and then more tightly by our DFT code, which moved this cell's atoms by up to 0.82 Å. The density, the neighbours, the spectrum and HSE06's levels are our DFT code's, of the cells as it left them. The moduli, the formation energy and any dielectric constant are VASP's, of the cells as VASP had left them. A cell counts as relaxed if no force is over 0.15 eV/Å. A learned potential proposes how the ions follow a strain or a field, and directions in which it slides are pinned. That can leave one cell's modulus a fifth too high. The moduli are Voigt's averages, an upper bound. Neighbours are counted within 0.4 Å of the sum of their covalent radii but not across four-membered rings, and their means are over the atoms. The mean bond length averages each kind of bond's median. The formation energy is from the elements' crystals and molecules, whose runs had their own cutoff and k-meshes, with no correction. The electrons' responses are plain r²SCAN's. The spectrum is our DFT code's, of independent electrons on a 2×2×2 mesh, with the empty bands raised by HSE06's shift. Tauc's line is fitted where α is 100,000 to 400,000 per cm. The index is at 1550 nm, from that spectrum alone. The index leaves out the defects' absorption, below the Tauc gap or under 0.25 eV in r²SCAN. From that cut up to the foot of the range of Tauc's fit, or to 0.2 eV above the cut if that is higher, ε₂ is capped by a curve of Tauc's form, (1 − cut/E)², which is scaled to meet the spectrum there, so that ε₂ falls to zero with no step. That shape is a choice. The cut, and the share of ε₂ that the cap keeps, are the whole glass's. A nearly gapless cell's index can be a fifth from the others'. In plain r²SCAN this cell's gap is 1.20 eV at Γ, but 1.11 eV on the spectrum's mesh, so a gap at Γ overstates its band gap.", "check_against_measurements": {"summary": "Against measurements on chalcogenide films and glasses, this method's mean error, and its root-mean-square error in a change, were: density 3% low and 4% (32 cases, and 1 with no value); Young's modulus 14% low and 20% (32 cases); index 7% high and 11% (18 cases); dielectric constant κ 4% high and 24% (8 cases, and 2 with no value); Tauc gap 22% low and 29% (27 cases). Over amorphous materials of all sorts, they were 1% high and 2% for 50 bond lengths, and 1% high and 13% for 53 coordination numbers. Between like materials the Tauc gap did no better than predicting no change. There were too few cases to judge dielectric constant κ. No formation energy or thermal conductivity was compared. The check didn't have the cap on the spectrum, or our DFT code's relaxation, spectra and levels, so the errors with those are untested.", "properties": {"density": {"bar": "met", "least_change_taken_as_resolved": "10%"}, "Young's modulus": {"bar": "missed, with an error in a change of 20%, against a bar of 13% and 44% for predicting no change", "least_change_taken_as_resolved": "22%"}, "refractive index": {"bar": "missed, with an error in a change of 11%, against a bar of 3.5% and 22% for predicting no change", "least_change_taken_as_resolved": "13%"}, "mean bond length": {"bar": "missed, with an error in a change of 2.7% among films, against a bar of 2% and 22% for predicting no change", "least_change_taken_as_resolved": "4%"}, "mean coordination number": {"bar": "missed, with an error in a change of 13% (15% among films), against a bar of 10% and 69% for predicting no change", "least_change_taken_as_resolved": "17%"}}, "failed": {"Tauc gap, between like materials": "an error in a change of 29%, against a bar of 9% and 24% for predicting no change"}}, "atoms_in_the_cell": {"As": 44, "Se": 58}, "density_g_per_cm3": 4.435, "youngs_modulus_gpa": null, "mean_coordination": 2.431, "mean_bond_length_angstrom": 2.429, "formation_energy_ev_per_atom": -0.038, "static_dielectric_constant": 12.3, "refractive_index": 2.878, "tauc_gap_ev": 1.631, "bulk_modulus_gpa": null, "shear_modulus_gpa": null, "electronic_dielectric_constant": 8.043, "hse06_gap_between_levels_at_gamma_ev": 1.598, "failures": [], "structure_from_the_learned_potential": {"cubic_cell_side_angstrom": 14.301, "positions_angstrom": {"As": [[5.942, 13.895, 0.79], [0.366, 2.097, 13.397], [4.764, 7.442, 7.856], [2.719, 3.213, 1.768], [8.18, 7.88, 0.285], [12.508, 3.294, 10.289], [13.932, 5.453, 12.8], [3.681, 11.73, 8.37], [3.978, 2.932, 9.302], [1.199, 11.562, 8.433], [9.71, 6.714, 4.502], [6.895, 13.809, 5.714], [12.584, 13.487, 3.826], [9.211, 13.307, 6.5], [0.004, 9.574, 13.298], [11.09, 9.419, 7.473], [9.971, 2.003, 7.975], [3.463, 11.978, 13.469], [2.524, 0.226, 6.546], [7.677, 9.103, 7.696], [1.437, 6.827, 7.415], [0.397, 10.681, 4.436], [8.783, 12.38, 3.111], [6.657, 2.694, 12.693], [11.721, 12.937, 0.103], [1.662, 0.606, 4.166], [10.951, 9.159, 13.772], [9.669, 11.168, 9.929], [6.138, 5.172, 3.217], [7.422, 9.307, 2.173], [6.604, 5.643, 9.971], [12.993, 7.719, 5.315], [8.743, 0.233, 12.725], [14.05, 3.597, 8.388], [4.894, 2.817, 6.091], [1.159, 9.015, 2.715], [11.726, 6.343, 1.238], [4.417, 8.9, 1.449], [11.483, 5.968, 7.78], [5.361, 0.642, 2.974], [6.187, 7.402, 13.198], [3.261, 6.694, 1.273], [13.909, 13.345, 11.352], [5.835, 13.59, 10.853]], "Se": [[0.103, 12.349, 2.734], [1.891, 1.176, 0.823], [11.141, 0.359, 12.813], [9.917, 4.695, 1.389], [5.037, 5.613, 0.046], [1.148, 11.555, 10.862], [14.293, 8.702, 7.071], [8.666, 0.032, 8.608], [3.058, 3.89, 7.236], [7.446, 1.174, 4.041], [10.37, 1.009, 5.795], [5.134, 2.732, 1.774], [4.448, 4.855, 10.699], [5.528, 9.314, 6.526], [12.271, 9.977, 11.964], [3.54, 12.412, 6.054], [1.048, 1.009, 11.341], [9.646, 10.161, 2.555], [8.461, 2.098, 11.161], [0.986, 7.41, 12.558], [6.081, 2.505, 8.207], [5.515, 11.621, 12.234], [0.429, 6.989, 3.83], [9.845, 4.441, 3.719], [5.968, 7.97, 9.893], [4.892, 1.102, 12.147], [2.269, 2.946, 4.147], [14.081, 12.995, 13.744], [2.734, 8.202, 8.879], [4.206, 12.335, 1.409], [8.629, 9.565, 12.922], [6.296, 4.749, 5.589], [8.043, 1.739, 0.182], [7.861, 12.418, 0.888], [9.248, 9.736, 5.94], [0.292, 5.764, 9.257], [1.642, 4.03, 12.731], [3.834, 13.823, 9.522], [11.463, 11.649, 8.367], [7.716, 5.889, 12.1], [13.249, 9.171, 1.05], [11.739, 1.208, 9.368], [12.446, 4.076, 6.651], [11.768, 0.315, 1.843], [13.734, 5.057, 0.867], [9.266, 5.811, 6.707], [10.772, 4.909, 9.839], [13.693, 1.162, 4.681], [3.055, 9.626, 13.873], [12.409, 9.874, 4.436], [3.481, 9.617, 3.501], [7.553, 11.314, 8.688], [0.528, 13.768, 7.709], [7.355, 7.46, 3.919], [9.987, 8.779, 9.593], [3.934, 6.005, 3.512], [11.18, 6.773, 13.249], [6.712, 11.881, 4.264]]}}, "structure_relaxed_by_dft": {"cubic_cell_side_angstrom": 14.34, "positions_angstrom": {"As": [[6.084, 13.938, 0.828], [0.413, 2.074, 13.476], [4.591, 7.597, 8.052], [2.817, 3.156, 1.736], [8.216, 7.98, 0.269], [12.356, 3.396, 10.396], [13.963, 5.478, 12.737], [3.773, 11.709, 8.45], [3.982, 2.934, 9.367], [1.251, 11.789, 8.48], [9.639, 6.62, 4.365], [6.872, 13.852, 5.753], [12.997, 13.104, 3.726], [9.161, 13.23, 6.55], [14.337, 9.604, 13.301], [11.112, 9.42, 7.624], [10.054, 1.884, 7.921], [3.603, 12.116, 13.517], [2.863, 0.237, 6.573], [7.625, 9.128, 7.769], [1.312, 6.939, 7.68], [0.897, 10.256, 4.03], [8.825, 12.304, 3.288], [6.783, 2.719, 12.771], [11.803, 12.999, 0.121], [1.841, 0.494, 4.231], [10.919, 9.149, 13.58], [9.595, 11.282, 9.949], [6.062, 5.345, 3.275], [7.37, 9.376, 2.138], [6.536, 5.781, 9.977], [12.777, 7.891, 5.342], [8.952, 0.283, 12.788], [14.067, 3.92, 8.664], [4.943, 2.903, 6.113], [0.737, 8.448, 2.317], [11.583, 6.337, 1.037], [4.278, 9.04, 1.48], [11.353, 5.956, 7.689], [5.454, 0.659, 3.0], [6.217, 7.393, 13.266], [3.223, 6.762, 1.211], [13.9, 13.317, 11.433], [6.0, 13.643, 10.912]], "Se": [[0.612, 12.213, 2.618], [2.095, 1.132, 0.693], [11.317, 0.553, 13.047], [9.754, 4.734, 1.12], [5.15, 5.643, 0.179], [1.206, 11.632, 10.906], [0.094, 8.788, 6.867], [8.717, 14.313, 8.665], [2.962, 3.681, 7.256], [7.542, 1.143, 4.083], [10.506, 0.8, 5.82], [5.236, 2.767, 1.82], [4.39, 4.945, 10.678], [5.485, 9.295, 6.565], [12.379, 9.97, 11.878], [3.577, 12.327, 6.109], [0.933, 1.019, 11.381], [9.618, 10.078, 2.69], [8.621, 2.165, 11.273], [1.026, 7.439, 12.75], [6.093, 2.62, 8.253], [5.668, 11.698, 12.315], [14.086, 6.741, 3.676], [9.642, 4.401, 3.449], [5.86, 8.091, 10.043], [5.027, 1.127, 12.175], [2.266, 2.876, 4.084], [14.159, 12.926, 13.795], [2.583, 8.493, 8.998], [4.367, 12.336, 1.437], [8.643, 9.671, 12.927], [6.104, 4.997, 5.686], [8.108, 1.714, 0.217], [8.019, 12.495, 1.009], [9.27, 9.589, 6.047], [14.206, 6.174, 9.465], [1.621, 4.025, 12.722], [3.988, 13.816, 9.583], [11.402, 11.717, 8.395], [7.724, 5.939, 12.064], [13.172, 9.296, 1.081], [11.848, 1.267, 9.388], [12.619, 4.153, 6.749], [12.129, 0.166, 1.957], [13.585, 5.009, 0.734], [9.249, 5.522, 6.488], [10.577, 4.875, 9.754], [13.899, 0.724, 4.855], [3.058, 9.781, 13.867], [12.477, 10.084, 4.544], [3.39, 9.832, 3.543], [7.504, 11.401, 8.666], [0.941, 14.15, 8.023], [7.294, 7.564, 3.922], [9.897, 8.865, 9.687], [3.831, 6.156, 3.501], [11.162, 6.768, 13.053], [6.682, 11.898, 4.326]]}}, "structure_as_vasp_had_left_it": {"cubic_cell_side_angstrom": 14.317, "positions_angstrom": {"As": [[5.977, 13.931, 0.777], [0.411, 2.085, 13.412], [4.673, 7.544, 7.981], [2.78, 3.201, 1.719], [8.253, 7.911, 0.345], [12.601, 3.242, 10.268], [13.94, 5.445, 12.777], [3.714, 11.732, 8.356], [3.962, 3.033, 9.335], [1.173, 11.571, 8.476], [9.702, 6.646, 4.458], [6.843, 13.858, 5.718], [12.72, 13.374, 3.925], [9.15, 13.271, 6.485], [0.044, 9.575, 13.238], [11.009, 9.374, 7.637], [9.994, 1.937, 7.951], [3.506, 12.067, 13.476], [2.552, 0.239, 6.599], [7.578, 9.15, 7.714], [1.415, 6.876, 7.378], [0.503, 10.417, 4.344], [8.734, 12.369, 3.223], [6.763, 2.753, 12.701], [11.772, 12.944, 0.174], [1.692, 0.604, 4.205], [10.97, 9.192, 13.723], [9.523, 11.255, 9.962], [6.16, 5.238, 3.188], [7.388, 9.301, 2.225], [6.59, 5.808, 9.954], [12.779, 7.747, 5.359], [8.884, 0.266, 12.755], [14.119, 3.49, 8.286], [4.948, 2.843, 6.103], [1.04, 8.681, 2.616], [11.744, 6.371, 1.202], [4.397, 9.025, 1.383], [11.508, 5.911, 7.743], [5.382, 0.67, 2.96], [6.275, 7.394, 13.253], [3.291, 6.758, 1.211], [13.919, 13.283, 11.439], [5.863, 13.681, 10.835]], "Se": [[0.263, 12.288, 2.819], [1.994, 1.152, 0.766], [11.263, 0.476, 13.021], [9.946, 4.712, 1.288], [5.086, 5.607, 0.045], [1.225, 11.571, 10.912], [14.177, 8.653, 7.13], [8.659, 14.311, 8.616], [3.069, 3.87, 7.202], [7.494, 1.141, 4.002], [10.392, 0.94, 5.781], [5.208, 2.783, 1.774], [4.442, 4.994, 10.673], [5.44, 9.316, 6.508], [12.295, 10.032, 11.932], [3.515, 12.426, 6.044], [1.019, 0.974, 11.363], [9.6, 10.156, 2.656], [8.61, 2.162, 11.231], [0.972, 7.408, 12.485], [6.075, 2.591, 8.264], [5.571, 11.73, 12.239], [0.061, 6.782, 3.893], [9.796, 4.397, 3.614], [5.886, 8.119, 10.002], [4.951, 1.21, 12.102], [2.3, 2.951, 4.089], [14.14, 12.966, 13.83], [2.611, 8.323, 8.884], [4.294, 12.304, 1.419], [8.648, 9.621, 13.003], [6.281, 4.809, 5.578], [8.057, 1.731, 0.188], [7.918, 12.49, 0.948], [9.231, 9.655, 6.006], [0.435, 5.621, 9.215], [1.667, 4.019, 12.733], [3.842, 13.837, 9.501], [11.361, 11.658, 8.428], [7.779, 5.939, 12.044], [13.321, 9.275, 1.039], [11.694, 1.167, 9.458], [12.489, 4.038, 6.609], [11.932, 0.24, 1.962], [13.779, 5.106, 0.84], [9.303, 5.674, 6.652], [10.847, 4.848, 9.829], [13.747, 1.1, 4.784], [3.048, 9.707, 13.786], [12.427, 9.949, 4.455], [3.389, 9.706, 3.403], [7.453, 11.407, 8.643], [0.51, 13.763, 7.723], [7.337, 7.481, 3.988], [9.782, 8.832, 9.685], [3.95, 6.092, 3.472], [11.252, 6.784, 13.207], [6.614, 11.902, 4.291]]}}, "notes_on_the_results": {"why_null": "Values of youngs_modulus_gpa, bulk_modulus_gpa and shear_modulus_gpa that aren't known to be sound are left out."}, "run_times": ["melt and quench on a learned NEP in LAMMPS, and an anneal on PET-MAD-S 1.6, 6 runs (98 to 102 atoms): 964 to 1,169 s each on 4 vCPUs (AMD EPYC).", "r²SCAN+rVV10 relaxation in our DFT code, 6 runs (98 to 102 atoms): 85 to 245 s each on 8 vCPUs (AMD EPYC).", "r²SCAN optical spectrum and HSE06 levels in our DFT code, 6 runs (98 to 102 atoms): 137 to 229 s each on 16 vCPUs (AMD EPYC, Intel Xeon)."]}